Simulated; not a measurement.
{"formula": "Ni3TeO6", "space_group": "R3", "property": "sound speeds, the Debye temperature, and rough estimates of the thermal conductivity", "method": {"name": "Christoffel's equation for sound, starting from the crystal as relaxed in BLYP", "program": "dft", "run_in": "BLYP", "by_quantity": ["Debye temperature, longitudinal speed of sound, transverse speed of sound: BLYP, from the elastic constants"], "in_general": "The elastic constants, from strained cells in the ground state's own method, give the speeds and the Debye temperature. Cahill's model gives the conductivity of a glass, and Slack's formula a rough one for the crystal, with no scattering calculated and the anharmonicity guessed from Poisson's ratio. In our test on 51 measured crystals, with r²SCAN's elastic constants, Slack's was typically off by a factor of 2.6, either way. The ground state's own program gives the stresses. Our own scripts fit the elastic constants to them, and apply the published formulas."}, "structure": {"cell": {"a": 5.21, "c": 14.149}, "sites": [["Ni", "3a", 0, 0, 0], ["Ni", "3a", 0, 0, 0.2033], ["Ni", "3a", 0, 0, 0.4948], ["Te", "3a", 0, 0, 0.6948], ["O", "9b", 0.0285, 0.6771, 0.762], ["O", "9b", 0.033, 0.3684, 0.2663]], "relaxed_in": "BLYP", "starting_structure": "a measured one from the Crystallography Open Database"}, "values": {"longitudinal_sound_speed_of_a_polycrystal_in_km/s": 6.26, "shear_sound_speed_of_a_polycrystal_in_km/s": 3.31, "Debye_mean_of_the_sound_speeds_in_km/s": 3.69, "highest_sound_speed_in_any_direction_in_km/s": 6.54, "lowest_sound_speed_in_any_direction_in_km/s": 3.03, "acoustic_impedance_of_a_polycrystal_in_MRayl": 37.5, "Debye_temperature_from_the_elastic_constants_in_K": 493, "least_lattice_thermal_conductivity_at_300_K_by_Cahill's_model_in_W/(m_K)": 1.2, "lattice_thermal_conductivity_at_300_K_by_Slack's_formula_in_W/(m_K)": 7.2}, "notes_on_the_results": {"notes": ["Sound, from the elastic constants by the DFT code's BLYP: in a polycrystal 6.26 km/s lengthwise and 3.31 in shear, from a bulk modulus of 147 GPa, a shear modulus of 65.5 GPa and a density of 5.99 g/cm³. Its acoustic impedance is 37.5 MRayl.", "The three waves' speeds in km/s are 6.50, 3.51 and 3.07 along a; 6.07, 3.16 and 3.16 along c. Over all directions they range from 3.03 to 6.54.", "Debye temperature: 493 K, from a mean speed of 3.69 km/s, which is over the single crystal's directions and weights the slowest waves most.", "Cahill's model gives 1.20 W/(m K) at 300 K for the conductivity that its lattice would have as a glass, which is roughly the least that it could have.", "Slack's formula gives 7.2 W/(m K) at 300 K, for 10 atoms in the primitive cell and a Grüneisen parameter of 1.81, which is only guessed from Poisson's ratio, 0.31. No scattering of phonons was calculated."]}, "run_times": {"this_calculation": ["BLYP relaxation in a fixed cell for the elastic constants, 5 runs (10 atoms, 13×13×13 k-mesh, spin-polarised): from 78 s (4 steps) to 12 min (5 steps) on 16 vCPUs (AMD EPYC), summing to 40 min."]}}